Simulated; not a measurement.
{"formula": "Dy3PbC", "space_group": "Pm-3m", "property": "optical response and colour of a metal", "method": {"name": "r²SCAN", "program": "our DFT code", "known_error": "In our tests on 21 metals, its reflectance near 633 nm missed the measured one by 4 percentage points in the median, but by 19 to 28 in copper, TiN and AuAl₂, and in an earlier test by 38 in VN."}, "notes": ["The spectrum is that of independent particles, without local fields or spin–orbit coupling. The free electrons' damping isn't calculated, but taken as 0.1 eV. The transitions between bands are smeared by 0.1 eV, and their lifetimes, which would smooth peaks and dips, are left out.", "A reflectance is a flat surface's at normal incidence, and the colour is that of its mirror reflection in daylight. They and ε are means over polarisations. The film is free-standing and has that mean ε, and the sunlight is AM1.5G. The sphere is far smaller than the wavelength, and a value for a range is a mean over photon energy. The dip is the lowest clear local minimum from 390 to 750 nm, and its place is only rough.", "The 4f electrons of Dy are held in the core, so every transition from or to them is missing.", "The lowest plasmon is taken as the first energy at which ε₁ rises through zero with an ε₂ under 2, or under 5 if that zero is sharp. The strongest peak of energy loss can lie far higher. Over 8 eV ε₁ often grazes zero, so the plasmon can be many eV wide, and another zero could have counted. Its energy hasn't been tested against measurement.", "The remaining notes are on the crystal's structure and ground state.", "Dy is calculated as trivalent, with its 4f electrons held in the core, so their moment and levels are left out. Its PAW file is pslibrary's, regenerated with an added f projector that was set by agreement with VASP.", "The ground state's values with spin–orbit coupling are our DFT code's without it, plus the changes that VASP finds in r²SCAN, since our DFT code can't add it with our PAW files that hold 4f electrons in the core."], "values": {"unscreened_plasma_energy_of_free_electrons_eV": 3.38, "lowest_plasmon_eV": 14.03, "interband_onset_eV": 0.53, "reflectance_percent": {"450 nm": 39, "550 nm": 47, "633 nm": 50, "650 nm": 50}, "permittivity_at_633_nm": {"ε1": 5.3, "ε2": 20}, "dip_in_reflectance": {"wavelength_nm": 430, "reflectance_percent": 37}, "interband_ε2": {"0.5 eV": 0.73, "0.75 eV": 3.5, "1 eV": 12, "1.25 eV": 14, "1.5 eV": 20, "2 eV": 19, "3 eV": 11, "5 eV": 7.1}, "colour_CIELAB": {"L*": 74, "a*": 0, "b*": 9, "C*": 9}, "sunlight_absorbed_by_an_opaque_piece_percent": 54, "daylight_through_a_10_nm_film_percent": 28, "absorption_of_a_small_sphere_in_water_um2_per_um3": {"400 to 700 nm": 14, "700 to 1350 nm": 4.0}, "mean_interband_ε2_from_800_to_2500_nm": 10}, "structure": {"cell": {"a": 4.891}, "sites": [["Dy", "3c", 0, 0.5, 0.5], ["Pb", "1a", 0, 0, 0], ["C", "1b", 0.5, 0.5, 0.5]], "relaxed_in": "r²SCAN", "starting_structure": "a calculated one from the Materials Project"}, "ground_state": {"method": "r²SCAN", "program": "our DFT code", "energy_above_hull_meV_per_atom": 0, "magnetic_order_without_4f_moments": "none"}, "notes_on_the_results": {"notes": ["The mean ε₁ first rises through zero at 0.67 eV, but with an ε₂ of 6.3 that is too damped to count as a plasmon. The lowest zero that is sharp, or has little loss, is the plasmon at 14.03 eV.", "Up to 8 eV, the mean ε₂ of the transitions between bands has local peaks of 22 at 1.6 eV, 20 at 3.6 eV and 3.9 at 7.1 eV. It first reaches 1 at 0.53 eV. A clear window, in which it stays under 1 just above the plasmon, is looked for only where the plasmon lies under 5 eV.", "Between 0.5 and 5 eV, a small sphere of it in water absorbs with its most prominent peak at 0.64 eV, where its cross-section for each volume is 10 μm² per μm³ and ε is −2.7 + 6.5i. By 5 eV that cross-section has risen further, to 75. The sphere's plasmon needs ε₁ near −3.5 and a small ε₂."]}, "run_times": {"this_property": ["Our DFT code, r²SCAN single point with independent-particle optics (5 atoms, 500 k-points, 49 empty bands): 66 s on 4 vCPUs (AMD EPYC)."]}}